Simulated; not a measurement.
{"formula": "AlN", "space_group": "Fm-3m", "property": "Seebeck coefficient against doping and temperature", "of": {"carriers": "holes"}, "method": {"name": "Boltzmann equation at a constant relaxation time, on HSE06's bands with spin–orbit coupling, as our own script fitted them to its levels and r²SCAN's", "program": "The DFT code and BoltzTraP2 26.3.1"}, "notes": ["BoltzTraP2 interpolated the bands from 210 k-points that symmetry leaves distinct, and misses further points near the edges by about 1 meV.", "Each mass is that of one parabolic band with as many holes and the same conductivity or Seebeck coefficient.", "While one sign of carrier conducts, the coefficient depends on how the relaxation time changes with energy, and not on its length. The second set of values has scattering in proportion to the density of states, which in doped crystals missed measurements by more, nearly always falling short, and sometimes had the wrong sign.", "Doping only moves the Fermi level in the static crystal's bands, which is crude at 10²¹ per cm³. Phonon drag and polarons are left out, and whether the crystal can be so doped or so heated isn't calculated.", "The remaining notes are on the crystal's structure and ground state.", "A real form can lie above another if it is made at high pressure or temperature. DFT can also misrank two forms, as r²SCAN puts rutile above anatase, and hcp Co above bcc.", "The gap in r²SCAN is typically 20 to 30% too narrow, by our tests."], "caution": "Some of these results are doubtful; see the notes after them.", "values": {"net_doping_per_cm3": [1e+18, 1e+19, 1e+20, 1e+21], "seebeck_coefficient_microvolt_per_K": {"300 K": [636, 438, 246, 85], "600 K": [725, 527, 331, 148], "900 K": [778, 579, 382, 193]}, "seebeck_coefficient_with_scattering_by_density_of_states_microvolt_per_K": {"300 K": [573, 376, 195, 60], "600 K": [676, 478, 284, 113], "900 K": [731, 533, 336, 154]}, "conductivity_over_relaxation_time_1e18_per_ohm_m_s": {"300 K": [0.029, 0.29, 2.9, 29], "600 K": [0.029, 0.29, 2.9, 29], "900 K": [0.029, 0.29, 2.9, 29]}, "fermi_level_below_the_valence_band_top_eV": {"300 K": [-0.12, -0.06, 0.01, 0.12], "600 K": [-0.3, -0.18, -0.06, 0.11], "900 K": [-0.5, -0.32, -0.14, 0.08]}, "conductivity_mass_in_electron_masses": {"300 K": [0.99, 0.99, 0.98, 0.97], "600 K": [0.98, 0.98, 0.98, 0.98], "900 K": [0.98, 0.98, 0.98, 0.98]}, "seebeck_mass_in_electron_masses": {"300 K": [3.0, 3.0, 3.0, 3.0], "600 K": [3.0, 3.0, 3.0, 3.0], "900 K": [3.0, 3.0, 3.0, 3.0]}, "highest_power_factor_over_relaxation_time_1e10_W_per_m_K2_s": {"300 K": 23, "600 K": 63, "900 K": 110}, "doping_at_that_power_factor_per_cm3": {"300 K": 4e+20, "600 K": 1e+21, "900 K": 1e+21}, "seebeck_coefficient_at_that_power_factor_microvolt_per_K": {"300 K": 136, "600 K": 148, "900 K": 193}, "gap_of_these_bands_eV": 6.07}, "structure": {"cell": {"a": 4.038}, "sites": [["Al", "4a", 0, 0, 0], ["N", "4b", 0.5, 0.5, 0.5]], "relaxed_in": "r²SCAN", "starting_structure": "a calculated one from the Materials Project"}, "ground_state": {"method": "r²SCAN", "program": "dft", "energy_above_hull_meV_per_atom": 169, "magnetic_order": "none"}, "notes_on_the_results": {"notes": ["The bands are r²SCAN's, corrected by a fit to HSE06's own levels at 68 k-points. Near the edges the fit misses a point that is left out of it by about 1 meV, on average.", "The bands have a gap of 6.07 eV, against a gap of 5.51 eV in r²SCAN with spin–orbit coupling.", "Within 0.3 eV of their top, the valence bands have maxima at Γ (one valley, shared by 2 bands) and at Γ (one valley, 0.03 eV lower).", "The highest power factor is sought among the dopings of 10¹⁷ to 10²¹ per cm³ that give the coefficient the carriers' own sign, and leave the Fermi level within 0.5 eV of the gap. At 600 and 900 K it is still rising at one of those limits.", "The remaining notes are on the crystal's structure and ground state.", "The crystal lies 169 meV per atom above another structure of this formula, a measured one (COD 9008860) in space group P6_3mc."], "on_the_method": {"known_error": "In our only tests with gaps over 1 eV in r²SCAN, on three oxides and TiCoSb, whose gaps reach 2.2 eV, it fell short of all 14 measured coefficients, typically by a third."}}, "run_times": {"this_property": ["r²SCAN+SOC single point with band energies, 4 runs (2 atoms, 8×8×8 k-mesh): from 5 s (bands at 84 k-points) to 5 s (bands at 20 k-points) on 4 vCPUs (AMD EPYC), summing to 20 s.", "Gaussian-process model of a hybrid's correction to the bands, 3 runs: 1 s each on 4 vCPUs, summing to 3 s.", "HSE06+SOC single point with band energies, 2 runs (2 atoms, 7×7×7 k-mesh, light settings): 8 s (bands at 20 k-points) and 10 s (bands at 28 k-points) on 16 vCPUs.", "BoltzTraP2, band interpolation and Boltzmann transport (2 atoms, 5 bands, 210 irreducible k-points): 9 s on 4 vCPUs (AMD EPYC).", "BoltzTraP2, band interpolation and search for valleys (2 atoms, 5 bands, 210 irreducible k-points): 7 s on 4 vCPUs (AMD EPYC).", "Together these used 7.4 vCPU-minutes."]}}